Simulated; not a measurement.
{"material": "amorphous Ca₀.₅Si₀.₅O₀.₉₁N₀.₃₉ on GaN", "family": "amorphous insulators on GaN and silicon carbide", "design": {"channel": "GaN", "host": "Si", "guest": "Ca", "share": 0.5, "nitrogen": 0.3}, "what": "one periodic stack of amorphous Ca₀.₅Si₀.₅O₀.₉₁N₀.₃₉ and GaN(0001), with two interfaces", "formula": "Ca27Ga120H18N144O54Si27", "method": "Quenched from the melt with the learned potential PET-MAD, and partly relaxed in r²SCAN with the channel's inner planes held. The barriers use this stack's line-up, HSE06 edges for the channel, and dielectric-dependent PBE0 edges for the vibrating glass. The channel is two mirrored halves, whose backs are capped with hydrogen and face each other across a gap.", "check_against_measurements": {"summary": "Barriers for holes were compared with 18 photoemission values from three groups, mostly of simple oxides on GaN. A change of insulator within one group's values was 0.63 eV off, against 1.03 eV for predicting no change, but among the metal oxides alone it was hardly better than predicting no change. Barriers for electrons failed the same check (1.6 eV off, no better than no change), and oxynitrides, the interface's own dipole and the other properties are unchecked.", "properties": {"barrier for holes": {"bar": "missed, with an error in a change of 0.63 eV, where 0.5 was allowed and predicting no change gives 1.03", "least_change_taken_as_resolved": "0.65 eV"}}, "failed": {"barrier for electrons": "an error in a change of 1.63 eV, against a bar of 0.50 and 1.60 for predicting no change"}}, "known_limit": "Against 12 measured cases on GaN and SiC, ten of this method's conduction edges were within about 0.8 eV, as often high as low. MgO's was about 3 eV too low, and that of an oxide of Al and Ti 1.5 eV too high. So a change in the barrier for electrons between insulators was no better than predicting none.", "caveats": ["By our own rule, a cell is partly crystallised if its cations' strongest Bragg peak is over half a perfect crystal's. Glassy ones have 0.15 to 0.4 of it, and some lie between.", "The hybrid's gaps of these glasses can miss those of real films by about 2 eV either way. Silica's is 9.9 eV against a measured 8.9 (Afanas'ev and Stesmans, 2000), and MgO's barriers on GaN are 2.3 eV for holes and 0.1 for electrons, against a measured 1.2 and 2.8 (Supardan and colleagues, 2019)."], "against_photoemission": "This very pair wasn't compared. In the check's SiO₂ on GaN, the barrier for holes is within 0.1 eV of the median of 2 series of measurements (whose values span 1.2 eV). Nitrogen moves the valence edge, and this design may miss by another amount.", "quench_ps": 13.8, "partly_crystallised": false, "strongest_bragg_peak_of_the_cations": 0.184, "barriers_ev": {"electrons": 3.131, "holes": -0.894}, "r2scan_gap_at_one_k_point_ev": 0.174, "largest_force_left_ev_angstrom": 0.389, "structure_from_learned_potential": {"lattice_angstrom": [[9.567, 5.524, 0.0], [-9.567, 5.524, 0.0], [0.0, 0.0, 48.394]], "sites_fractional": [["Ga", 0.9948, 0.5002, 0.5823], ["Ga", 0.1635, 0.8307, 0.5808], ["Ga", 0.0051, 0.0009, 0.5785], ["Ga", 0.1672, 0.336, 0.5808], ["Ga", 0.329, 0.6652, 0.5781], ["Ga", 0.327, 0.1604, 0.5777], ["Ga", 0.4962, 0.4911, 0.58], ["Ga", 0.6701, 0.8315, 0.5801], ["Ga", 0.4941, 0.9937, 0.5784], ["Ga", 0.6581, 0.3281, 0.5792], ["Ga", 0.8325, 0.6657, 0.5802], ["Ga", 0.8345, 0.1659, 0.5719], ["N", 0.162, 0.6643, 0.5663], ["N", 0.3305, 0.9951, 0.5653], ["N", 0.1646, 0.1708, 0.5658], ["N", 0.3346, 0.5007, 0.567], ["N", 0.5023, 0.8291, 0.5668], ["N", 0.4951, 0.3276, 0.565], ["N", 0.663, 0.6621, 0.5676], ["N", 0.8341, 0.998, 0.5661], ["N", 0.664, 0.1624, 0.5671], ["N", 0.8273, 0.4959, 0.5678], ["N", 0.9985, 0.8291, 0.5658], ["N", 0.9996, 0.3349, 0.5665], ["Ga", 0.1656, 0.667, 0.5262], ["Ga", 0.332, 0.9988, 0.5255], ["Ga", 0.1665, 0.1678, 0.5257], ["Ga", 0.334, 0.5, 0.5262], ["Ga", 0.5005, 0.8322, 0.5259], ["Ga", 0.4992, 0.3328, 0.5254], ["Ga", 0.6661, 0.6654, 0.5265], ["Ga", 0.8336, 0.9978, 0.525], ["Ga", 0.6646, 0.1664, 0.5252], ["Ga", 0.8333, 0.5001, 0.5267], ["Ga", 0.0004, 0.8321, 0.5259], ["Ga", 0.0027, 0.3363, 0.5255], ["N", 0.0, 0.5, 0.5129], ["N", 0.1667, 0.8333, 0.5129], ["N", 0.0, 0.0, 0.5129], ["N", 0.1667, 0.3333, 0.5129], ["N", 0.3333, 0.6667, 0.5129], ["N", 0.3333, 0.1667, 0.5129], ["N", 0.5, 0.5, 0.5129], ["N", 0.6667, 0.8333, 0.5129], ["N", 0.5, 0.0, 0.5129], ["N", 0.6667, 0.3333, 0.5129], ["N", 0.8333, 0.6667, 0.5129], ["N", 0.8333, 0.1667, 0.5129], ["Ga", 0.0, 0.5, 0.4724], ["Ga", 0.1667, 0.8333, 0.4724], ["Ga", 0.0, 0.0, 0.4724], ["Ga", 0.1667, 0.3333, 0.4724], ["Ga", 0.3333, 0.6667, 0.4724], ["Ga", 0.3333, 0.1667, 0.4724], ["Ga", 0.5, 0.5, 0.4724], ["Ga", 0.6667, 0.8333, 0.4724], ["Ga", 0.5, 0.0, 0.4724], ["Ga", 0.6667, 0.3333, 0.4724], ["Ga", 0.8333, 0.6667, 0.4724], ["Ga", 0.8333, 0.1667, 0.4724], ["N", 0.1667, 0.6667, 0.4592], ["N", 0.3333, 1.0, 0.4592], ["N", 0.1667, 0.1667, 0.4592], ["N", 0.3333, 0.5, 0.4592], ["N", 0.5, 0.8333, 0.4592], ["N", 0.5, 0.3333, 0.4592], ["N", 0.6667, 0.6667, 0.4592], ["N", 0.8333, 1.0, 0.4592], ["N", 0.6667, 0.1667, 0.4592], ["N", 0.8333, 0.5, 0.4592], ["N", 0.0, 0.8333, 0.4592], ["N", 1.0, 0.3333, 0.4592], ["Ga", 0.1667, 0.6667, 0.4188], ["Ga", 0.3333, 1.0, 0.4188], ["Ga", 0.1667, 0.1667, 0.4188], ["Ga", 0.3333, 0.5, 0.4188], ["Ga", 0.5, 0.8333, 0.4188], ["Ga", 0.5, 0.3333, 0.4188], ["Ga", 0.6667, 0.6667, 0.4188], ["Ga", 0.8333, 1.0, 0.4188], ["Ga", 0.6667, 0.1667, 0.4188], ["Ga", 0.8333, 0.5, 0.4188], ["Ga", 0.0, 0.8333, 0.4188], ["Ga", 1.0, 0.3333, 0.4188], ["N", 0.0, 0.5, 0.4055], ["N", 0.1667, 0.8333, 0.4055], ["N", 0.0, 0.0, 0.4055], ["N", 0.1667, 0.3333, 0.4055], ["N", 0.3333, 0.6667, 0.4055], ["N", 0.3333, 0.1667, 0.4055], ["N", 0.5, 0.5, 0.4055], ["N", 0.6667, 0.8333, 0.4055], ["N", 0.5, 0.0, 0.4055], ["N", 0.6667, 0.3333, 0.4055], ["N", 0.8333, 0.6667, 0.4055], ["N", 0.8333, 0.1667, 0.4055], ["Ga", 0.0, 0.5, 0.3651], ["Ga", 0.1667, 0.8333, 0.3651], ["Ga", 0.0, 0.0, 0.3651], ["Ga", 0.1667, 0.3333, 0.3651], ["Ga", 0.3333, 0.6667, 0.3651], ["Ga", 0.3333, 0.1667, 0.3651], ["Ga", 0.5, 0.5, 0.3651], ["Ga", 0.6667, 0.8333, 0.3651], ["Ga", 0.5, 0.0, 0.3651], ["Ga", 0.6667, 0.3333, 0.3651], ["Ga", 0.8333, 0.6667, 0.3651], ["Ga", 0.8333, 0.1667, 0.3651], ["N", 0.1667, 0.6667, 0.3519], ["N", 0.3333, 1.0, 0.3519], ["N", 0.1667, 0.1667, 0.3519], ["N", 0.3333, 0.5, 0.3519], ["N", 0.5, 0.8333, 0.3519], ["N", 0.5, 0.3333, 0.3519], ["N", 0.6667, 0.6667, 0.3519], ["N", 0.8333, 1.0, 0.3519], ["N", 0.6667, 0.1667, 0.3519], ["N", 0.8333, 0.5, 0.3519], ["N", 0.0, 0.8333, 0.3519], ["N", 1.0, 0.3333, 0.3519], ["H", 0.3333, 1.0, 0.3308], ["H", 0.1667, 0.1667, 0.3308], ["H", 0.3333, 0.5, 0.3308], ["H", 0.5, 0.8333, 0.3308], ["H", 0.6667, 0.6667, 0.3308], ["H", 0.6667, 0.1667, 0.3308], ["H", 0.8333, 0.5, 0.3308], ["H", 0.0, 0.8333, 0.3308], ["H", 1.0, 0.3333, 0.3308], ["Ga", 0.9973, 0.5015, 0.0015], ["Ga", 0.1646, 0.8344, 0.0022], ["Ga", 0.0, 0.0033, 0.0023], ["Ga", 0.1676, 0.3328, 0.0016], ["Ga", 0.3362, 0.6746, 0.9968], ["Ga", 0.3321, 0.1684, 0.0006], ["Ga", 0.513, 0.5042, 0.9993], ["Ga", 0.6703, 0.8444, 0.9985], ["Ga", 0.5033, 0.0036, 0.0009], ["Ga", 0.6659, 0.3325, 0.0065], ["Ga", 0.8356, 0.6743, 0.9985], ["Ga", 0.8342, 0.1732, 0.9964], ["N", 0.1673, 0.6672, 0.0126], ["N", 0.3345, 0.0029, 0.0127], ["N", 0.1678, 0.1677, 0.0144], ["N", 0.3391, 0.5043, 0.0101], ["N", 0.4974, 0.8341, 0.0133], ["N", 0.496, 0.3334, 0.0143], ["N", 0.6704, 0.6759, 0.0127], ["N", 0.8386, 0.011, 0.0128], ["N", 0.6702, 0.1645, 0.0151], ["N", 0.8343, 0.5079, 0.0142], ["N", 0.9994, 0.8369, 0.0142], ["N", 0.0007, 0.3346, 0.0129], ["Ga", 0.1677, 0.6664, 0.0535], ["Ga", 0.3343, 0.0008, 0.0537], ["Ga", 0.1668, 0.1665, 0.0545], ["Ga", 0.335, 0.5018, 0.0525], ["Ga", 0.4996, 0.8328, 0.0533], ["Ga", 0.4983, 0.3336, 0.0545], ["Ga", 0.6677, 0.6686, 0.0531], ["Ga", 0.8332, 0.0018, 0.0533], ["Ga", 0.6677, 0.1646, 0.0546], ["Ga", 0.8348, 0.5029, 0.0544], ["Ga", 0.999, 0.8331, 0.0542], ["Ga", 0.9987, 0.332, 0.0535], ["N", 0.0, 0.5, 0.0669], ["N", 0.1667, 0.8333, 0.0669], ["N", 0.0, 0.0, 0.0669], ["N", 0.1667, 0.3333, 0.0669], ["N", 0.3333, 0.6667, 0.0669], ["N", 0.3333, 0.1667, 0.0669], ["N", 0.5, 0.5, 0.0669], ["N", 0.6667, 0.8333, 0.0669], ["N", 0.5, 0.0, 0.0669], ["N", 0.6667, 0.3333, 0.0669], ["N", 0.8333, 0.6667, 0.0669], ["N", 0.8333, 0.1667, 0.0669], ["Ga", 0.0, 0.5, 0.1073], ["Ga", 0.1667, 0.8333, 0.1073], ["Ga", 0.0, 0.0, 0.1073], ["Ga", 0.1667, 0.3333, 0.1073], ["Ga", 0.3333, 0.6667, 0.1073], ["Ga", 0.3333, 0.1667, 0.1073], ["Ga", 0.5, 0.5, 0.1073], ["Ga", 0.6667, 0.8333, 0.1073], ["Ga", 0.5, 0.0, 0.1073], ["Ga", 0.6667, 0.3333, 0.1073], ["Ga", 0.8333, 0.6667, 0.1073], ["Ga", 0.8333, 0.1667, 0.1073], ["N", 0.1667, 0.6667, 0.1206], ["N", 0.3333, 1.0, 0.1206], ["N", 0.1667, 0.1667, 0.1206], ["N", 0.3333, 0.5, 0.1206], ["N", 0.5, 0.8333, 0.1206], ["N", 0.5, 0.3333, 0.1206], ["N", 0.6667, 0.6667, 0.1206], ["N", 0.8333, 1.0, 0.1206], ["N", 0.6667, 0.1667, 0.1206], ["N", 0.8333, 0.5, 0.1206], ["N", 0.0, 0.8333, 0.1206], ["N", 1.0, 0.3333, 0.1206], ["Ga", 0.1667, 0.6667, 0.161], ["Ga", 0.3333, 1.0, 0.161], ["Ga", 0.1667, 0.1667, 0.161], ["Ga", 0.3333, 0.5, 0.161], ["Ga", 0.5, 0.8333, 0.161], ["Ga", 0.5, 0.3333, 0.161], ["Ga", 0.6667, 0.6667, 0.161], ["Ga", 0.8333, 1.0, 0.161], ["Ga", 0.6667, 0.1667, 0.161], ["Ga", 0.8333, 0.5, 0.161], ["Ga", 0.0, 0.8333, 0.161], ["Ga", 1.0, 0.3333, 0.161], ["N", 0.0, 0.5, 0.1742], ["N", 0.1667, 0.8333, 0.1742], ["N", 0.0, 0.0, 0.1742], ["N", 0.1667, 0.3333, 0.1742], ["N", 0.3333, 0.6667, 0.1742], ["N", 0.3333, 0.1667, 0.1742], ["N", 0.5, 0.5, 0.1742], ["N", 0.6667, 0.8333, 0.1742], ["N", 0.5, 0.0, 0.1742], ["N", 0.6667, 0.3333, 0.1742], ["N", 0.8333, 0.6667, 0.1742], ["N", 0.8333, 0.1667, 0.1742], ["Ga", 0.0, 0.5, 0.2147], ["Ga", 0.1667, 0.8333, 0.2147], ["Ga", 0.0, 0.0, 0.2147], ["Ga", 0.1667, 0.3333, 0.2147], ["Ga", 0.3333, 0.6667, 0.2147], ["Ga", 0.3333, 0.1667, 0.2147], ["Ga", 0.5, 0.5, 0.2147], ["Ga", 0.6667, 0.8333, 0.2147], ["Ga", 0.5, 0.0, 0.2147], ["Ga", 0.6667, 0.3333, 0.2147], ["Ga", 0.8333, 0.6667, 0.2147], ["Ga", 0.8333, 0.1667, 0.2147], ["N", 0.1667, 0.6667, 0.2279], ["N", 0.3333, 1.0, 0.2279], ["N", 0.1667, 0.1667, 0.2279], ["N", 0.3333, 0.5, 0.2279], ["N", 0.5, 0.8333, 0.2279], ["N", 0.5, 0.3333, 0.2279], ["N", 0.6667, 0.6667, 0.2279], ["N", 0.8333, 1.0, 0.2279], ["N", 0.6667, 0.1667, 0.2279], ["N", 0.8333, 0.5, 0.2279], ["N", 0.0, 0.8333, 0.2279], ["N", 1.0, 0.3333, 0.2279], ["H", 0.3333, 1.0, 0.249], ["H", 0.1667, 0.1667, 0.249], ["H", 0.3333, 0.5, 0.249], ["H", 0.5, 0.8333, 0.249], ["H", 0.6667, 0.6667, 0.249], ["H", 0.6667, 0.1667, 0.249], ["H", 0.8333, 0.5, 0.249], ["H", 0.0, 0.8333, 0.249], ["H", 1.0, 0.3333, 0.249], ["N", 0.0011, 0.4986, 0.6207], ["Si", 0.0127, 0.8471, 0.9487], ["Si", 0.4026, 0.7194, 0.7982], ["Ca", 0.0082, 0.6799, 0.6621], ["Si", 0.6996, 0.6054, 0.8404], ["O", 0.575, 0.5526, 0.6957], ["O", 0.5275, 0.6333, 0.7389], ["O", 0.4758, 0.3657, 0.7359], ["Si", 0.2091, 0.3478, 0.8927], ["O", 0.8036, 0.5037, 0.6721], ["O", 0.4543, 0.1549, 0.8483], ["O", 0.3321, 0.2297, 0.7954], ["Ca", 0.1238, 0.4334, 0.8247], ["O", 0.1484, 0.2921, 0.9631], ["Si", 0.1124, 0.8148, 0.7222], ["O", 0.0408, 0.0514, 0.8024], ["O", 0.83, 0.1906, 0.7164], ["Si", 0.8636, 0.8498, 0.629], ["Si", 0.0159, 0.9673, 0.6844], ["O", 0.4808, 0.8949, 0.8707], ["O", 0.3305, 0.6406, 0.8273], ["O", 0.1418, 0.8384, 0.9642], ["O", 0.3082, 0.1742, 0.9612], ["N", 0.8558, 0.7052, 0.9585], ["Si", 0.5686, 0.033, 0.8896], ["Si", 0.8321, 0.0954, 0.6899], ["N", 0.085, 0.7817, 0.7575], ["Ca", 0.3955, 0.0662, 0.6828], ["O", 0.9668, 0.4649, 0.9635], ["O", 0.7437, 0.7582, 0.8272], ["O", 0.7221, 0.8556, 0.6187], ["Ca", 0.9824, 0.9247, 0.7588], ["O", 0.666, 0.315, 0.9698], ["N", 0.6574, 0.6059, 0.912], ["N", 0.6101, 0.0326, 0.7537], ["Si", 0.214, 0.8216, 0.7813], ["N", 0.2851, 0.439, 0.7113], ["O", 0.372, 0.8469, 0.6626], ["Ca", 0.8017, 0.341, 0.6469], ["Ca", 0.6502, 0.5478, 0.6542], ["N", 0.1541, 0.1763, 0.9136], ["Ca", 0.5666, 0.3573, 0.7805], ["N", 0.1643, 0.0144, 0.6657], ["O", 0.2047, 0.3263, 0.8594], ["Ca", 0.3423, 0.1263, 0.7476], ["O", 0.613, 0.294, 0.6169], ["Si", 0.1662, 0.1682, 0.9488], ["N", 0.7714, 0.4496, 0.9275], ["Si", 0.8069, 0.3563, 0.9516], ["O", 0.6313, 0.4606, 0.8227], ["Ca", 0.0715, 0.2942, 0.7408], ["Si", 0.6597, 0.0198, 0.95], ["O", 0.8974, 0.2141, 0.7761], ["Ca", 0.7283, 0.7779, 0.7117], ["O", 0.9622, 0.9908, 0.8768], ["Ca", 0.6198, 0.9393, 0.65], ["O", 0.5727, 0.508, 0.9621], ["O", 0.697, 0.9359, 0.6918], ["Si", 0.6898, 0.1776, 0.7341], ["Ca", 0.3194, 0.8849, 0.9355], ["O", 0.0349, 0.0076, 0.9612], ["O", 0.2255, 0.049, 0.8739], ["Si", 0.1497, 0.5057, 0.6306], ["O", 0.4753, 0.2954, 0.6615], ["Ca", 0.2817, 0.6473, 0.6985], ["Si", 0.5094, 0.4915, 0.8938], ["Ca", 0.7653, 0.9993, 0.7908], ["O", 0.7018, 0.5875, 0.7704], ["Ca", 0.3915, 0.3356, 0.8376], ["O", 0.1704, 0.3372, 0.7913], ["O", 0.4744, 0.9479, 0.6157], ["Si", 0.4479, 0.4827, 0.7201], ["Ca", 0.5109, 0.2639, 0.9348], ["N", 0.3594, 0.4893, 0.9056], ["Ca", 0.5238, 0.6892, 0.9373], ["O", 0.4899, 0.4434, 0.6174], ["O", 0.8314, 0.6928, 0.6188], ["N", 0.6758, 0.8875, 0.9617], ["N", 0.3576, 0.9833, 0.7828], ["Si", 0.4658, 0.2882, 0.6286], ["Ca", 0.1569, 0.4786, 0.9402], ["N", 0.3154, 0.1518, 0.6166], ["O", 0.0713, 0.3609, 0.9009], ["Si", 0.622, 0.6757, 0.7674], ["O", 0.5604, 0.5699, 0.8612], ["O", 0.2941, 0.672, 0.6183], ["Ca", 0.5483, 0.7677, 0.8478], ["N", 0.8034, 0.1904, 0.9538], ["N", 0.4531, 0.0763, 0.9037], ["N", 0.0166, 0.9815, 0.6167], ["O", 0.7476, 0.8352, 0.7613], ["O", 0.1051, 0.6874, 0.7039], ["O", 0.5891, 0.1872, 0.71], ["Si", 0.8035, 0.2852, 0.7838], ["Ca", 0.9895, 0.8941, 0.8365], ["Si", 0.1732, 0.0061, 0.6312], ["O", 0.2678, 0.9524, 0.7182], ["O", 0.1268, 0.792, 0.8114], ["N", 0.9854, 0.856, 0.7115], ["O", 0.3263, 0.6824, 0.9582], ["Ca", 0.6897, 0.4256, 0.7134], ["O", 0.4994, 0.647, 0.7899], ["Ca", 0.3553, 0.9275, 0.8349], ["O", 0.6309, 0.9818, 0.9163], ["Si", 0.5285, 0.0226, 0.7841], ["Si", 0.1731, 0.1938, 0.788], ["N", 0.7576, 0.3372, 0.7533], ["Si", 0.0952, 0.0176, 0.8956], ["Si", 0.7143, 0.5631, 0.9415], ["O", 0.1704, 0.5065, 0.6631], ["O", 0.87, 0.8413, 0.6627], ["O", 0.2727, 0.7034, 0.7785], ["N", 0.9905, 0.1049, 0.6906], ["Ca", 0.2008, 0.304, 0.6713], ["O", 0.8967, 0.4131, 0.8067], ["O", 0.5137, 0.0166, 0.9618], ["Ca", 0.8865, 0.6461, 0.8968], ["N", 0.0592, 0.8738, 0.9152], ["O", 0.7132, 0.1512, 0.8751], ["O", 0.8448, 0.6262, 0.8532], ["Ca", 0.9091, 0.6044, 0.7876], ["O", 0.1482, 0.1476, 0.7548], ["Si", 0.4016, 0.1545, 0.8798], ["Ca", 0.886, 0.1381, 0.8997], ["N", 0.4627, 0.3225, 0.8882], ["Si", 0.326, 0.8335, 0.6306], ["N", 0.6462, 0.1796, 0.8008], ["O", 0.1793, 0.3848, 0.6178], ["N", 0.1892, 0.8566, 0.621], ["N", 0.5224, 0.8891, 0.8056], ["Ca", 0.6933, 0.2949, 0.8422], ["O", 0.7983, 0.1502, 0.6607]]}, "structure_after_r2scan": {"lattice_angstrom": [[9.567, 5.524, 0.0], [-9.567, 5.524, 0.0], [0.0, 0.0, 48.394]], "sites_fractional": [["Ga", 0.9932, 0.4992, 0.584], ["Ga", 0.163, 0.83, 0.5812], ["Ga", 0.005, 0.001, 0.5788], ["Ga", 0.1666, 0.3357, 0.5808], ["Ga", 0.3278, 0.6641, 0.5789], ["Ga", 0.3269, 0.16, 0.5781], ["Ga", 0.4961, 0.4914, 0.58], ["Ga", 0.6691, 0.831, 0.5802], ["Ga", 0.4932, 0.993, 0.5788], ["Ga", 0.6577, 0.3282, 0.5809], ["Ga", 0.8323, 0.6658, 0.5806], ["Ga", 0.8347, 0.1666, 0.5734], ["N", 0.1613, 0.6634, 0.5666], ["N", 0.3302, 0.9947, 0.5653], ["N", 0.1646, 0.1706, 0.5657], ["N", 0.3343, 0.5009, 0.5668], ["N", 0.5011, 0.8282, 0.5669], ["N", 0.4957, 0.3272, 0.5652], ["N", 0.6631, 0.6623, 0.5673], ["N", 0.8336, 0.9984, 0.5662], ["N", 0.6635, 0.1625, 0.5676], ["N", 0.8266, 0.4954, 0.5683], ["N", 0.9986, 0.829, 0.5658], ["N", 0.9992, 0.335, 0.5666], ["Ga", 0.1653, 0.6667, 0.5267], ["Ga", 0.3319, 0.9988, 0.5258], ["Ga", 0.1665, 0.1679, 0.5259], ["Ga", 0.334, 0.5003, 0.5264], ["Ga", 0.5001, 0.8319, 0.5263], ["Ga", 0.4995, 0.3327, 0.5258], ["Ga", 0.6662, 0.6655, 0.5267], ["Ga", 0.8337, 0.9984, 0.5254], ["Ga", 0.6647, 0.1667, 0.5258], ["Ga", 0.8332, 0.4998, 0.5273], ["Ga", 0.0004, 0.832, 0.5262], ["Ga", 0.0023, 0.3362, 0.526], ["N", 0.0, 0.5, 0.5129], ["N", 0.1667, 0.8333, 0.5129], ["N", 0.0, 0.0, 0.5129], ["N", 0.1667, 0.3333, 0.5129], ["N", 0.3333, 0.6667, 0.5129], ["N", 0.3333, 0.1667, 0.5129], ["N", 0.5, 0.5, 0.5129], ["N", 0.6667, 0.8333, 0.5129], ["N", 0.5, 0.0, 0.5129], ["N", 0.6667, 0.3333, 0.5129], ["N", 0.8333, 0.6667, 0.5129], ["N", 0.8333, 0.1667, 0.5129], ["Ga", 0.0, 0.5, 0.4724], ["Ga", 0.1667, 0.8333, 0.4724], ["Ga", 0.0, 0.0, 0.4724], ["Ga", 0.1667, 0.3333, 0.4724], ["Ga", 0.3333, 0.6667, 0.4724], ["Ga", 0.3333, 0.1667, 0.4724], ["Ga", 0.5, 0.5, 0.4724], ["Ga", 0.6667, 0.8333, 0.4724], ["Ga", 0.5, 0.0, 0.4724], ["Ga", 0.6667, 0.3333, 0.4724], ["Ga", 0.8333, 0.6667, 0.4724], ["Ga", 0.8333, 0.1667, 0.4724], ["N", 0.1667, 0.6667, 0.4592], ["N", 0.3333, 1.0, 0.4592], ["N", 0.1667, 0.1667, 0.4592], ["N", 0.3333, 0.5, 0.4592], ["N", 0.5, 0.8333, 0.4592], ["N", 0.5, 0.3333, 0.4592], ["N", 0.6667, 0.6667, 0.4592], ["N", 0.8333, 1.0, 0.4592], ["N", 0.6667, 0.1667, 0.4592], ["N", 0.8333, 0.5, 0.4592], ["N", 0.0, 0.8333, 0.4592], ["N", 1.0, 0.3333, 0.4592], ["Ga", 0.1667, 0.6667, 0.4188], ["Ga", 0.3333, 1.0, 0.4188], ["Ga", 0.1667, 0.1667, 0.4188], ["Ga", 0.3333, 0.5, 0.4188], ["Ga", 0.5, 0.8333, 0.4188], ["Ga", 0.5, 0.3333, 0.4188], ["Ga", 0.6667, 0.6667, 0.4188], ["Ga", 0.8333, 1.0, 0.4188], ["Ga", 0.6667, 0.1667, 0.4188], ["Ga", 0.8333, 0.5, 0.4188], ["Ga", 0.0, 0.8333, 0.4188], ["Ga", 1.0, 0.3333, 0.4188], ["N", 0.0, 0.5, 0.4055], ["N", 0.1667, 0.8333, 0.4055], ["N", 0.0, 0.0, 0.4055], ["N", 0.1667, 0.3333, 0.4055], ["N", 0.3333, 0.6667, 0.4055], ["N", 0.3333, 0.1667, 0.4055], ["N", 0.5, 0.5, 0.4055], ["N", 0.6667, 0.8333, 0.4055], ["N", 0.5, 0.0, 0.4055], ["N", 0.6667, 0.3333, 0.4055], ["N", 0.8333, 0.6667, 0.4055], ["N", 0.8333, 0.1667, 0.4055], ["Ga", 0.0, 0.5, 0.3651], ["Ga", 0.1667, 0.8333, 0.3651], ["Ga", 0.0, 0.0, 0.3651], ["Ga", 0.1667, 0.3333, 0.3651], ["Ga", 0.3333, 0.6667, 0.3651], ["Ga", 0.3333, 0.1667, 0.3651], ["Ga", 0.5, 0.5, 0.3651], ["Ga", 0.6667, 0.8333, 0.3651], ["Ga", 0.5, 0.0, 0.3651], ["Ga", 0.6667, 0.3333, 0.3651], ["Ga", 0.8333, 0.6667, 0.3651], ["Ga", 0.8333, 0.1667, 0.3651], ["N", 0.1667, 0.6667, 0.3519], ["N", 0.3333, 1.0, 0.3519], ["N", 0.1667, 0.1667, 0.3519], ["N", 0.3333, 0.5, 0.3519], ["N", 0.5, 0.8333, 0.3519], ["N", 0.5, 0.3333, 0.3519], ["N", 0.6667, 0.6667, 0.3519], ["N", 0.8333, 1.0, 0.3519], ["N", 0.6667, 0.1667, 0.3519], ["N", 0.8333, 0.5, 0.3519], ["N", 0.0, 0.8333, 0.3519], ["N", 1.0, 0.3333, 0.3519], ["H", 0.3333, 1.0, 0.3308], ["H", 0.1667, 0.1667, 0.3308], ["H", 0.3333, 0.5, 0.3308], ["H", 0.5, 0.8333, 0.3308], ["H", 0.6667, 0.6667, 0.3308], ["H", 0.6667, 0.1667, 0.3308], ["H", 0.8333, 0.5, 0.3308], ["H", 0.0, 0.8333, 0.3308], ["H", 1.0, 0.3333, 0.3308], ["Ga", 0.9986, 0.5009, 0.0013], ["Ga", 0.1663, 0.8338, 0.0021], ["Ga", 0.0016, 0.0026, 0.0019], ["Ga", 0.1688, 0.3315, 0.0013], ["Ga", 0.3379, 0.6739, 0.9967], ["Ga", 0.334, 0.1683, 0.0003], ["Ga", 0.5149, 0.5042, 0.9991], ["Ga", 0.6714, 0.8438, 0.9983], ["Ga", 0.5051, 0.0031, 0.0004], ["Ga", 0.6672, 0.332, 0.0062], ["Ga", 0.8369, 0.6742, 0.9983], ["Ga", 0.8355, 0.1726, 0.9961], ["N", 0.1685, 0.6666, 0.0127], ["N", 0.3363, 0.0028, 0.0126], ["N", 0.1693, 0.1667, 0.0143], ["N", 0.3404, 0.5032, 0.0103], ["N", 0.4986, 0.834, 0.0134], ["N", 0.4975, 0.333, 0.0143], ["N", 0.6722, 0.6756, 0.0128], ["N", 0.8406, 0.0107, 0.0128], ["N", 0.6714, 0.164, 0.015], ["N", 0.8356, 0.5075, 0.0142], ["N", 0.0009, 0.8366, 0.0141], ["N", 0.0023, 0.334, 0.0129], ["Ga", 0.1678, 0.6663, 0.0533], ["Ga", 0.3347, 0.0009, 0.0535], ["Ga", 0.1668, 0.1664, 0.0542], ["Ga", 0.3352, 0.5018, 0.0523], ["Ga", 0.4996, 0.8329, 0.0531], ["Ga", 0.4984, 0.3335, 0.0543], ["Ga", 0.668, 0.6687, 0.053], ["Ga", 0.8337, 0.002, 0.0531], ["Ga", 0.6677, 0.1644, 0.0544], ["Ga", 0.8349, 0.5029, 0.0541], ["Ga", 0.999, 0.8331, 0.0541], ["Ga", 0.9988, 0.3318, 0.0533], ["N", 0.0, 0.5, 0.0669], ["N", 0.1667, 0.8333, 0.0669], ["N", 0.0, 0.0, 0.0669], ["N", 0.1667, 0.3333, 0.0669], ["N", 0.3333, 0.6667, 0.0669], ["N", 0.3333, 0.1667, 0.0669], ["N", 0.5, 0.5, 0.0669], ["N", 0.6667, 0.8333, 0.0669], ["N", 0.5, 0.0, 0.0669], ["N", 0.6667, 0.3333, 0.0669], ["N", 0.8333, 0.6667, 0.0669], ["N", 0.8333, 0.1667, 0.0669], ["Ga", 0.0, 0.5, 0.1073], ["Ga", 0.1667, 0.8333, 0.1073], ["Ga", 0.0, 0.0, 0.1073], ["Ga", 0.1667, 0.3333, 0.1073], ["Ga", 0.3333, 0.6667, 0.1073], ["Ga", 0.3333, 0.1667, 0.1073], ["Ga", 0.5, 0.5, 0.1073], ["Ga", 0.6667, 0.8333, 0.1073], ["Ga", 0.5, 0.0, 0.1073], ["Ga", 0.6667, 0.3333, 0.1073], ["Ga", 0.8333, 0.6667, 0.1073], ["Ga", 0.8333, 0.1667, 0.1073], ["N", 0.1667, 0.6667, 0.1206], ["N", 0.3333, 1.0, 0.1206], ["N", 0.1667, 0.1667, 0.1206], ["N", 0.3333, 0.5, 0.1206], ["N", 0.5, 0.8333, 0.1206], ["N", 0.5, 0.3333, 0.1206], ["N", 0.6667, 0.6667, 0.1206], ["N", 0.8333, 1.0, 0.1206], ["N", 0.6667, 0.1667, 0.1206], ["N", 0.8333, 0.5, 0.1206], ["N", 0.0, 0.8333, 0.1206], ["N", 1.0, 0.3333, 0.1206], ["Ga", 0.1667, 0.6667, 0.161], ["Ga", 0.3333, 1.0, 0.161], ["Ga", 0.1667, 0.1667, 0.161], ["Ga", 0.3333, 0.5, 0.161], ["Ga", 0.5, 0.8333, 0.161], ["Ga", 0.5, 0.3333, 0.161], ["Ga", 0.6667, 0.6667, 0.161], ["Ga", 0.8333, 1.0, 0.161], ["Ga", 0.6667, 0.1667, 0.161], ["Ga", 0.8333, 0.5, 0.161], ["Ga", 0.0, 0.8333, 0.161], ["Ga", 1.0, 0.3333, 0.161], ["N", 0.0, 0.5, 0.1742], ["N", 0.1667, 0.8333, 0.1742], ["N", 0.0, 0.0, 0.1742], ["N", 0.1667, 0.3333, 0.1742], ["N", 0.3333, 0.6667, 0.1742], ["N", 0.3333, 0.1667, 0.1742], ["N", 0.5, 0.5, 0.1742], ["N", 0.6667, 0.8333, 0.1742], ["N", 0.5, 0.0, 0.1742], ["N", 0.6667, 0.3333, 0.1742], ["N", 0.8333, 0.6667, 0.1742], ["N", 0.8333, 0.1667, 0.1742], ["Ga", 0.0, 0.5, 0.2147], ["Ga", 0.1667, 0.8333, 0.2147], ["Ga", 0.0, 0.0, 0.2147], ["Ga", 0.1667, 0.3333, 0.2147], ["Ga", 0.3333, 0.6667, 0.2147], ["Ga", 0.3333, 0.1667, 0.2147], ["Ga", 0.5, 0.5, 0.2147], ["Ga", 0.6667, 0.8333, 0.2147], ["Ga", 0.5, 0.0, 0.2147], ["Ga", 0.6667, 0.3333, 0.2147], ["Ga", 0.8333, 0.6667, 0.2147], ["Ga", 0.8333, 0.1667, 0.2147], ["N", 0.1667, 0.6667, 0.2279], ["N", 0.3333, 1.0, 0.2279], ["N", 0.1667, 0.1667, 0.2279], ["N", 0.3333, 0.5, 0.2279], ["N", 0.5, 0.8333, 0.2279], ["N", 0.5, 0.3333, 0.2279], ["N", 0.6667, 0.6667, 0.2279], ["N", 0.8333, 1.0, 0.2279], ["N", 0.6667, 0.1667, 0.2279], ["N", 0.8333, 0.5, 0.2279], ["N", 0.0, 0.8333, 0.2279], ["N", 1.0, 0.3333, 0.2279], ["H", 0.3333, 1.0, 0.249], ["H", 0.1667, 0.1667, 0.249], ["H", 0.3333, 0.5, 0.249], ["H", 0.5, 0.8333, 0.249], ["H", 0.6667, 0.6667, 0.249], ["H", 0.6667, 0.1667, 0.249], ["H", 0.8333, 0.5, 0.249], ["H", 0.0, 0.8333, 0.249], ["H", 1.0, 0.3333, 0.249], ["N", 0.9975, 0.4957, 0.6223], ["Si", 0.0174, 0.8455, 0.9485], ["Si", 0.4016, 0.712, 0.7961], ["Ca", 0.0061, 0.6798, 0.6613], ["Si", 0.6992, 0.5995, 0.8394], ["O", 0.5677, 0.5514, 0.6964], ["O", 0.5209, 0.6265, 0.7398], ["O", 0.4748, 0.3591, 0.7359], ["Si", 0.2115, 0.3459, 0.8924], ["O", 0.7997, 0.5182, 0.673], ["O", 0.4624, 0.154, 0.848], ["O", 0.3278, 0.22, 0.796], ["Ca", 0.1234, 0.4373, 0.8225], ["O", 0.1508, 0.2897, 0.963], ["Si", 0.1075, 0.8075, 0.7212], ["O", 0.0359, 0.0363, 0.803], ["O", 0.8309, 0.187, 0.7157], ["Si", 0.8623, 0.8503, 0.629], ["Si", 0.0134, 0.9623, 0.6848], ["O", 0.4908, 0.8946, 0.8694], ["O", 0.33, 0.6451, 0.8262], ["O", 0.1455, 0.8365, 0.9644], ["O", 0.3113, 0.1736, 0.961], ["N", 0.8584, 0.7058, 0.9585], ["Si", 0.5753, 0.031, 0.8888], ["Si", 0.8342, 0.0917, 0.6896], ["N", 0.0807, 0.7692, 0.7561], ["Ca", 0.3985, 0.0691, 0.6842], ["O", 0.9695, 0.4625, 0.9637], ["O", 0.7409, 0.753, 0.8267], ["O", 0.7197, 0.8544, 0.6185], ["Ca", 0.9749, 0.91, 0.7591], ["O", 0.6681, 0.3137, 0.9697], ["N", 0.6571, 0.6026, 0.9121], ["N", 0.5619, 0.0562, 0.7459], ["Si", 0.205, 0.8052, 0.7809], ["N", 0.2775, 0.4276, 0.7126], ["O", 0.371, 0.8482, 0.6627], ["Ca", 0.7753, 0.3283, 0.6557], ["Ca", 0.6438, 0.5542, 0.6549], ["N", 0.1547, 0.1718, 0.9134], ["Ca", 0.5642, 0.3463, 0.7796], ["N", 0.162, 0.0099, 0.6659], ["O", 0.2059, 0.3229, 0.8595], ["Ca", 0.3405, 0.1089, 0.749], ["O", 0.6091, 0.2953, 0.6184], ["Si", 0.1686, 0.166, 0.9483], ["N", 0.7742, 0.4504, 0.9279], ["Si", 0.8094, 0.3556, 0.9515], ["O", 0.6318, 0.4546, 0.8219], ["Ca", 0.0635, 0.2718, 0.7396], ["Si", 0.6622, 0.0178, 0.9497], ["O", 0.8798, 0.1828, 0.7737], ["Ca", 0.7212, 0.7754, 0.7129], ["O", 0.9665, 0.9811, 0.8763], ["Ca", 0.6172, 0.9351, 0.6508], ["O", 0.5762, 0.508, 0.9625], ["O", 0.6968, 0.9335, 0.6919], ["Si", 0.6915, 0.1942, 0.7296], ["Ca", 0.3207, 0.8852, 0.9342], ["O", 0.0389, 0.0057, 0.9613], ["O", 0.233, 0.0467, 0.874], ["Si", 0.1469, 0.5013, 0.6314], ["O", 0.4612, 0.2997, 0.6618], ["Ca", 0.2748, 0.635, 0.7006], ["Si", 0.5103, 0.4872, 0.8934], ["Ca", 0.7745, 0.9863, 0.7969], ["O", 0.7014, 0.5809, 0.7686], ["Ca", 0.3901, 0.3296, 0.8369], ["O", 0.1578, 0.3193, 0.792], ["O", 0.4737, 0.9464, 0.6157], ["Si", 0.4411, 0.4744, 0.721], ["Ca", 0.5147, 0.2627, 0.9339], ["N", 0.3613, 0.488, 0.9055], ["Ca", 0.5272, 0.6926, 0.9353], ["O", 0.4884, 0.4463, 0.6171], ["O", 0.8302, 0.6936, 0.6187], ["N", 0.6778, 0.8857, 0.9617], ["N", 0.3462, 0.9661, 0.7846], ["Si", 0.4606, 0.2911, 0.629], ["Ca", 0.1605, 0.4766, 0.9396], ["N", 0.313, 0.152, 0.6167], ["O", 0.0729, 0.3567, 0.9013], ["Si", 0.6176, 0.6672, 0.7678], ["O", 0.5611, 0.5633, 0.8608], ["O", 0.2923, 0.671, 0.6186], ["Ca", 0.5396, 0.7526, 0.8465], ["N", 0.8046, 0.1887, 0.9542], ["N", 0.4608, 0.0747, 0.9032], ["N", 0.0155, 0.9819, 0.6169], ["O", 0.7388, 0.8297, 0.7626], ["O", 0.1018, 0.6817, 0.7025], ["O", 0.6324, 0.2297, 0.7006], ["Si", 0.7997, 0.2676, 0.7817], ["Ca", 0.9921, 0.872, 0.835], ["Si", 0.1719, 0.0055, 0.6316], ["O", 0.2608, 0.9476, 0.7174], ["O", 0.1123, 0.7669, 0.8103], ["N", 0.9781, 0.8457, 0.7111], ["O", 0.3292, 0.6801, 0.9583], ["Ca", 0.7017, 0.4514, 0.7154], ["O", 0.494, 0.6297, 0.7909], ["Ca", 0.3657, 0.9294, 0.8321], ["O", 0.6352, 0.9787, 0.916], ["Si", 0.5211, 0.0167, 0.7802], ["Si", 0.1674, 0.1798, 0.7884], ["N", 0.7706, 0.3431, 0.7522], ["Si", 0.1013, 0.0147, 0.895], ["Si", 0.7163, 0.5625, 0.9414], ["O", 0.1772, 0.5022, 0.6634], ["O", 0.8671, 0.8422, 0.6625], ["O", 0.2674, 0.6892, 0.7769], ["N", 0.9917, 0.1011, 0.6918], ["Ca", 0.2061, 0.2993, 0.6724], ["O", 0.8961, 0.3931, 0.8052], ["O", 0.5147, 0.013, 0.9615], ["Ca", 0.8847, 0.6482, 0.8963], ["N", 0.0683, 0.8733, 0.9154], ["O", 0.7209, 0.1504, 0.8748], ["O", 0.8434, 0.6232, 0.8531], ["Ca", 0.9053, 0.5755, 0.7815], ["O", 0.1441, 0.1313, 0.7555], ["Si", 0.4085, 0.1527, 0.8792], ["Ca", 0.8926, 0.1326, 0.8984], ["N", 0.4644, 0.3185, 0.8886], ["Si", 0.3249, 0.8332, 0.6309], ["N", 0.6428, 0.1664, 0.7987], ["O", 0.1786, 0.3842, 0.6173], ["N", 0.1887, 0.8566, 0.6209], ["N", 0.5273, 0.882, 0.7997], ["Ca", 0.6995, 0.2881, 0.8396], ["O", 0.8021, 0.1433, 0.6599]]}, "definitions": "The barrier for holes is the channel's valence edge less the insulator's, and that for electrons is the insulator's conduction edge less the channel's. By our own rule, the glass's valence edge passes over one filled level for every 20 anions, which in oxides usually puts it 0.2 to 0.7 eV under the highest, and with nitrogen can put it further. Its conduction edge passes over up to as many empty levels that are spread over fewer than ten atoms.", "run_times": ["r²SCAN and HSE06 on the channel's crystal (4 atoms): 11 s on 16 vCPUs (Intel Xeon).", "melt, quench and vibrations of the glass with PET-MAD, 6 runs (120 atoms): 1,123 to 2,894 s each on 4 vCPUs (AMD EPYC, Intel Xeon).", "r²SCAN relaxation of the glass in the DFT code, 6 runs (120 atoms): 176 to 477 s each on 16 vCPUs (Intel Xeon).", "levels of the glass in the DFT code, once with HSE06 and twice with dielectric-dependent PBE0, 6 runs (120 atoms): 323 to 515 s each on 16 vCPUs (Intel Xeon).", "melt and quench of the insulator on the channel with PET-MAD, 10 runs (300 atoms): 971 to 1,404 s each on 16 vCPUs (AMD EPYC, Intel Xeon).", "r²SCAN relaxation of the stack in the DFT code, 10 runs (390 atoms): 422 to 1,479 s each on 16 vCPUs (Intel Xeon)."]}